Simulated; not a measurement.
{"formula": "Ba2CaPt4Sb3", "space_group": "P-4m2", "property": "Mössbauer parameters", "of": {"nucleus": "121Sb"}, "method": {"name": "r²SCAN+rVV10", "program": "dft", "known_error": "In our tests its isomer shifts missed 16 measured ones by 0.5 mm/s on average, and its quadrupole couplings missed 83 measured ones of various elements, three of them Sb's, by 10% in the median."}, "notes": ["The parameters are for atoms at rest. Velocities are for the γ ray of 37.13 keV. The coupling is eQVzz, for the ground level's tabulated quadrupole moment Q of −543 mb (Stone, IAEA, INDC(NDS)-0833, 2021). A site's number counts its element's sites in the structure's order.", "The isomer shift is against InSb, from the density at the nucleus by a straight line that is fitted to the measured shifts of 16 sites. In our tests that line put InSb itself at +0.47 mm/s, and not at zero. How well it ranks similar crystals hasn't been tested.", "Spin–orbit coupling is left out, which can move the gradients at and beside Pt and Sb. In our tests it moved some heavy elements' by next to nothing, and Bi's in Bi₂Se₃ by over half.", "Where the asymmetry is near 1, the signs and Vzz's axis say little."], "values": {"sites": {"Sb1": {"isomer_shift_mm_per_s": 1.55, "quadrupole_coupling_mm_per_s": -2.59, "Vzz_1e21_V_per_m2": 5.91, "asymmetry": 0, "Vzz_axis": "along c"}, "Sb2": {"isomer_shift_mm_per_s": 1.44, "quadrupole_coupling_mm_per_s": 1.04, "Vzz_1e21_V_per_m2": -2.37, "asymmetry": 0.96, "Vzz_axis": "at right angles to c"}}, "mean_isomer_shift_mm_per_s": 1.48}, "structure": {"cell": {"a": 4.72, "c": 10.934}, "sites": [["Ba", "2g", 0, 0.5, 0.2638], ["Ca", "1a", 0, 0, 0], ["Pt", "1c", 0.5, 0.5, 0.5], ["Pt", "1d", 0, 0, 0.5], ["Pt", "2g", 0, 0.5, 0.8619], ["Sb", "1b", 0.5, 0.5, 0], ["Sb", "2g", 0, 0.5, 0.6197]], "relaxed_in": "r²SCAN+rVV10", "starting_structure": "a calculated one from the Alexandria database"}, "ground_state": {"method": "r²SCAN+rVV10", "program": "dft", "energy_above_hull_meV_per_atom": 69, "magnetic_order": "none"}, "notes_on_the_results": {"notes": ["By Löwdin's projections, Sb1's valence shell holds 1.54 s and 3.66 p electrons, of which the p orbital along the axis of Vzz holds 1.16 electrons, and the two across it 1.25 each on average; Sb2's valence shell holds 1.54 s and 3.42 p electrons, of which the p orbital along the axis of Vzz holds 1.16 electrons, and the two across it 1.13 each on average. These counts move charge from anions to cations, so they compare only between sites with like neighbours, and to about 0.03 electron. In our tests an imbalance of under 0.2 electron followed the gradient poorly. In a few test crystals an s electron was worth about −19 mm/s of shift, and a p electron +1."]}, "run_times": {"this_property": ["r²SCAN+rVV10 single point with electric field gradients, 2 runs (10 atoms): 11 s (768 k-points) and 22 s (1,620 k-points) on 16 vCPUs (AMD EPYC).", "r²SCAN+rVV10 single point (10 atoms, 384 k-points): 59 s on 4 vCPUs (AMD EPYC).", "Together these used 13 vCPU-minutes."]}}